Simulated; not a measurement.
{"step": "Ti(NH)Cl2* → Ti(HCl)NCl*", "face": "TiN(100)", "about": "Part of a network of reactions for the thermal atomic layer deposition of TiN on itself. The slab was cut from the crystal at rev-vdW-DF2's lattice (a = 4.230 Å), and is 6.4 Å thick, with its lowest 50% of atoms held and N and Ti outermost. In rev-vdW-DF2 it had the lowest surface energy of 6 endings with the film's own formula, of 6 low-index faces that aren't polar, each in its smallest cell. In rev-vdW-DF2's tests of this slab with Cl, CO and an adatom, a finer k-mesh than the energies' moved an energy of adsorption by up to 0.03 eV (1.4%), a wider cell (where the site was the same) by 0.010 eV (0.5%), and more held layers by 0.12 eV (6.2%), where the percentages are of those energies' mean size. Its low work function can bring the program's warning of density in the vacuum, but 7.5 Å more vacuum moved the energies of NH₃, NH₂ and Br by under 0.001 eV (0.1% of their binding). Vibrations are taken on a rigid slab, so by the reduced mass the stretch of a bond to one of its N, other than H's, can be a quarter or more too low.", "method": "Plane-wave PAW DFT in our DFT code. rev-vdW-DF2 made the structures and vibrations, from starts that learned potentials proposed, and r²SCAN+rVV10, optB88-vdW and RPBE are single points on those structures. optB88-vdW is close kin to rev-vdW-DF2, so their agreement shows little, and RPBE has no dispersion, so it binds large fragments too weakly. A star marks what is adsorbed. Each fragment is alone in its cell on a clean face, where a film that grows is crowded and rough. Energies are electronic, with no zero-point energy unless they say so. The slab is Ti48N48, with its lowest 48 atoms held, in a cell of 1.07 nm² by 25 Å, with a dipole correction. Its k-mesh is 2×2 shifted for structures and 3×3 for energies, which are extrapolated from a Gaussian smearing of 0.2 eV. Each energy had a search for lower electronic states. rev-vdW-DF2's also tested for a magnet, and the other methods have spin only where it found one. Wavenumbers are with the slab held still, so by the reduced mass the stretch of a bond to one of its atoms is too low, by up to about half where that atom is much the lighter. Reactants and products are each at their lowest found, and apart, from runs that aren't among those timed here. Atoms count as bonded within 1.22 times the sum of their covalent radii plus 0.1 Å, and hollows of different stacking aren't told apart.", "search": "The learned potential PET-MAD began 36 scans and 80 guesses with the bonds half made, and refined the lowest. DFT tried 1 of the lowest paths, and a lower one may exist. Moves between sites and conformers are taken to be faster than the step. One calculator jumped between all these structures, which is the likely cause of any warning on its trajectory's energy.", "known_errors": ["Against 15 barriers of small molecules on Ru, Rh, Ir and NiAl, derived from measurements (three are those of functionals that match molecular beams, one of them RPBE), the mean absolute error was 0.41 eV (46% of the mean size) in rev-vdW-DF2, 0.50 (55%) in r²SCAN+rVV10, 0.35 (39%) in optB88-vdW and 0.16 (18%) in RPBE. On average rev-vdW-DF2 put the 7 from the gas 0.56 eV (77%) too low, the 5 splittings on the surface 0.29 eV (31%) too low and the 3 recombinations 0.28 eV (22%) too high. In rev-vdW-DF2, 29 differences between them of over 0.2 eV (0.87 on average) were 58% off, and 86% had the right sign. So rev-vdW-DF2 missed our pass mark (0.2 eV and 25%, with differences under 50% off and 85% right in sign). RPBE met it. Trends between faces are barely tested. No measured case had a halogen, a precursor or a large ligand, or was on Mo or a silicide.", "In all 26 whole reactions that were checked against tabulated enthalpies (of metal halides, carbonyls and RuO₄), all four methods put the way from the gaseous precursor to the film too far uphill, by a mean 1.6 to 1.9 eV a molecule (47% to 57% of the mean size). Their spread doesn't show this error, and how it's shared among the steps is unknown.", "A random 162 steps were searched again on PET-MAD alone, about three times as hard and from another seed. In rev-vdW-DF2 its top was over 0.1 eV lower (about 14% of a typical barrier) in 24, and that much higher in 11. Only 10 of the lower ones were converged saddles that lead to the products, and those were at most 0.5 eV lower.", "As a test of the program alone, VASP made r²SCAN+rVV10 single points on the same structures for 1099 steps of smaller fragments without spin. Its barriers differed from our DFT code's by a mean 0.004 eV (0.6% of their mean size), and by at most 0.03."], "outcome": "The top is a saddle that was converged on DFT's forces, with a negative curvature along its mode. DFT relaxations from its two sides gave the structures before and after it. Those could stop at 0.05 eV/Å, so either may be a shelf and no true minimum.", "top_above_the_reactants_eV": {"rev-vdW-DF2": 3.01, "r²SCAN+rVV10": 3.15, "optB88-vdW": 3.0, "RPBE": 2.81, "range": "0.34 eV, 11% of their mean size (0.15 eV without RPBE)"}, "reaction_energy_eV": {"rev-vdW-DF2": 2.86, "r²SCAN+rVV10": 3.08, "optB88-vdW": 2.87, "RPBE": 2.72, "range": "0.36 eV, 12% of their mean size (0.22 eV without RPBE)", "signs": "agree"}, "rates": {"about": "By transition-state theory, at kT/h over the highest in free energy of the top and the two sides, with no tunnelling, diffusion or count of equivalent paths. Where two fragments meet, a constant is per site, and is to be multiplied by both coverages. The adsorbate's atoms vibrate harmonically on a rigid slab, with imaginary modes and those under 50 cm⁻¹ raised to that, which understates the entropy of what is loosely bound.", "°C": [200, 300, 400], "forward": {"rev-vdW-DF2_zero_point_change_to_the_top_eV": -0.09, "rev-vdW-DF2_prefactor_over_the_top_at_300_°C_per_s": "3.0e+13", "log10_rate_constant_per_s": {"rev-vdW-DF2": [-17.7, -12.2, -8.4], "r²SCAN+rVV10": [-19.2, -13.5, -9.4], "optB88-vdW": [-17.6, -12.1, -8.3], "RPBE": [-15.6, -10.5, -6.9], "range": [3.6, 3.0, 2.5], "range_without_RPBE": [1.6, 1.4, 1.1]}}, "backward": {"rev-vdW-DF2_zero_point_change_to_the_top_eV": 0.01, "rev-vdW-DF2_prefactor_over_the_top_at_300_°C_per_s": "7.6e+12", "log10_rate_constant_per_s": {"rev-vdW-DF2": [11.2, 11.5, 11.7], "r²SCAN+rVV10": [12.0, 12.2, 12.3], "optB88-vdW": [11.5, 11.7, 11.9], "RPBE": [11.8, 12.0, 12.2], "range": [0.8, 0.7, 0.6], "range_without_RPBE": [0.8, 0.7, 0.6]}}}, "in_rev-vdW-DF2": {"apart": {"Ti(NH)Cl2*": "Ti to 1 N and 4 Ti; Cl to 1 Ti (×2); N to 1 Ti", "Ti(HCl)NCl*": "Ti to 1 N and 4 Ti; Cl to 1 Ti; N to 1 Ti"}, "along_the_path": {"before": {"eV_against_the_top_on_the_structures_mesh": -2.87, "parting_N4–H5_Å": 1.02, "forming_Cl3–H5_Å": 3.97, "bonded": "Ti to 1 N and 4 Ti; Cl to 1 Ti (×2); N to 1 Ti"}, "top": {"eV_against_the_top_on_the_structures_mesh": 0.0, "parting_N4–H5_Å": 2.95, "forming_Cl3–H5_Å": 1.31, "bonded": "Ti to 1 N and 4 Ti; Cl to 1 Ti; N to 1 Ti"}, "after": {"eV_against_the_top_on_the_structures_mesh": -0.07, "parting_N4–H5_Å": 3.91, "forming_Cl3–H5_Å": 1.35, "bonded": "Ti to 1 N and 4 Ti; Cl to 1 Ti; N to 1 Ti"}}, "at_the_top": {"bonds_to_the_slab_Å": {"Ti1–N(s)": [1.98], "Ti1–Ti(s)": [2.75, 2.78, 3.1, 3.37], "Cl2–Ti(s)": [2.69], "N4–Ti(s)": [1.87]}, "own_bonds_Å": {"Ti1–Cl2": 2.39, "Ti1–Cl3": 2.62, "Ti1–N4": 1.77, "Cl3–H5": 1.31}, "bader_charge_e": -0.46, "bader_charges_e": {"Ti1": 1.51, "Cl2": -0.72, "Cl3": -0.31, "N4": -1.24, "H5": 0.3}, "work_function_eV": {"clean": 3.17, "with_it": 3.43}, "d_band_centre_of_the_bonded_atoms_when_clean_eV": 0.79, "largest_move_of_a_slab_atom_Å": 0.4, "wavenumbers_cm-1": "197i 36 55 68 96 132 164 185 233 264 353 369 561 767 2640", "structure_Å": "Ti1 0.00 0.00 1.98; Cl2 -1.09 2.03 2.61; Cl3 2.05 0.11 3.60; N4 -0.12 -1.76 2.07; H5 1.69 -0.95 4.25; Ti(s) -0.87 2.16 -0.06; Ti(s) 1.76 0.44 -0.12; Ti(s) -2.57 -0.43 -0.15; Ti(s) -0.01 -2.13 0.24; N(s) -0.40 0.03 0.04"}}, "run_times": ["a search for a fragment's poses with the learned potential PET-MAD (101 atoms): 287 s on 16 vCPUs (Intel Xeon).", "a search for a step's saddles with the learned potential PET-MAD (101 atoms): 2,967 s on 16 vCPUs (AMD EPYC).", "rev-vdW-DF2 search for a saddle and its ends in our DFT code, with the learned potential PET-MAD choosing the steps (101 atoms): 1,626 s on 16 vCPUs (AMD EPYC).", "rev-vdW-DF2 relaxation of a slab in our DFT code (96 atoms): 72 s on 16 vCPUs (Intel Xeon).", "rev-vdW-DF2 single point on a slab in our DFT code, with a search for lower electronic states, 3 runs (96 to 101 atoms): 53 to 495 s each on 16 vCPUs (AMD EPYC, Intel Xeon).", "r²SCAN+rVV10 single point on a slab in our DFT code, with a search for lower electronic states, 2 runs (96 to 101 atoms): 135 to 141 s each on 16 vCPUs (AMD EPYC).", "optB88-vdW single point on a slab in our DFT code, with a search for lower electronic states, 2 runs (96 to 101 atoms): 53 to 65 s each on 16 vCPUs (AMD EPYC).", "RPBE single point on a slab in our DFT code, with a search for lower electronic states, 2 runs (96 to 101 atoms): 56 to 125 s each on 16 vCPUs (Intel Xeon).", "rev-vdW-DF2 force constants of an adsorbate by finite differences in our DFT code (101 atoms): 357 s on 16 vCPUs (AMD EPYC)."]}